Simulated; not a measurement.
{"formula": "NaY(PO4)F", "space_group": "C2/m", "property": "electronic permittivity and Born charges", "method": {"name": "HSE06 perturbation theory, with the ions held, on the structure from r²SCAN", "program": "dft", "known_error": "In our tests of HSE06 on 19 crystals without moments, the electronic permittivity was typically 2% from the measured one, and at worst 35% too low."}, "notes": ["The indices and the reflectance, at normal incidence, hold well below the gap and above the vibrations, and the polarisability is by Clausius and Mossotti's relation. A single permittivity is a mean over directions, and the single index and the reflectance follow from the mean electronic permittivity. The principal indices are listed lowest first, and the birefringence is their spread.", "Tensors have x along a and y in the plane of a and b, and a Born tensor is that of the atom at its site's listed position, with a row for each direction of the field. An element's sites are numbered in the structure's order.", "The structure's stability wasn't tested in HSE06.", "The remaining notes are on the crystal's structure and ground state.", "The gap in r²SCAN is typically 20 to 30% too narrow, by our tests."], "values": {"electronic_permittivity": 2.68, "refractive_index": 1.64, "principal_refractive_indices": [1.626, 1.632, 1.656], "birefringence": 0.03, "reflectance_below_the_gap": 0.058, "electronic_polarisability_Å3_per_formula_unit": 8.25, "electronic_permittivity_tensor": [[2.69, 0, -0.05], [0, 2.66, 0], [-0.05, 0, 2.7]], "born_charges_e": [{"site": "Na", "mean": 1.15, "tensor": [[1.17, 0, -0.05], [0, 1.13, 0], [0.01, 0, 1.15]]}, {"site": "Y", "mean": 3.87, "tensor": [[3.89, 0, 0.11], [0, 3.93, 0], [-0.16, 0, 3.81]]}, {"site": "P", "mean": 3.58, "tensor": [[3.69, 0, -0.36], [0, 3.31, 0], [0.08, 0, 3.74]]}, {"site": "O1", "mean": -1.78, "tensor": [[-1.35, 0, -0.08], [0, -1.18, 0], [-0.3, 0, -2.8]]}, {"site": "O2", "mean": -1.77, "tensor": [[-2.9, 0, -0.24], [0, -1.09, 0], [-0.24, 0, -1.33]]}, {"site": "O3", "mean": -1.9, "tensor": [[-1.41, 0.39, 0.42], [0.38, -2.62, -0.39], [0.41, -0.34, -1.66]]}, {"site": "F", "mean": -1.26, "tensor": [[-1.67, 0, -0.22], [0, -0.85, 0], [-0.21, 0, -1.25]]}]}, "structure": {"cell": {"a": 8.916, "b": 6.936, "c": 6.472, "beta": 105.99}, "sites": [["Na", "4g", 0, 0.205, 0], ["Y", "4i", 0.2172, 0, 0.6175], ["P", "4i", 0.346, 0, 0.2233], ["O", "4i", 0.2411, 0, 0.992], ["O", "4i", 0.4821, 0, 0.7744], ["O", "8j", 0.1938, 0.3243, 0.6544], ["F", "4i", 0.0192, 0, 0.3096]], "relaxed_in": "r²SCAN", "starting_structure": "a calculated one from the Materials Project"}, "ground_state": {"method": "r²SCAN", "program": "dft", "energy_above_hull_meV_per_atom": 2, "magnetic_order": "none"}, "run_times": {"this_property": ["HSE06 single point (16 atoms, 18 k-points): 10 s on 16 vCPUs (AMD EPYC).", "HSE06 DFPT permittivity and Born charges with their ground state (16 atoms, 18 k-points, further k-points of its own for the field's response): 51 s on 16 vCPUs (AMD EPYC).", "Together these used 16 vCPU-minutes."]}}